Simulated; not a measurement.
{"formula": "LiMo2SbO8", "space_group": "C2/c", "property": "relaxed structure and formation energy", "method": {"name": "r²SCAN", "program": "dft", "known_error": "On oxides and halides in our tests, it missed measured formation enthalpies by 0.07 eV per atom and volumes by 1% on average. Its competing phases and elements may have used any of our builds. Put on one zero, their energies agreed within 0.13 meV per atom in nine of ten, but about one magnetic run in fifty ended in another state."}, "notes": ["A learned potential took the relaxation's first steps, and DFT finished it. No distortion of lower symmetry was looked for, except any that an order of spins or orbitals brings, so the crystal may be unstable against one.", "The values with spin–orbit coupling rest on a further run, with no atom moved. All the others leave it out.", "The hull is built from a list of measured and predicted phases of these elements, in the same method. Most of those were relaxed by a learned potential and then loosely by DFT, which in a few left the potential's cell as it was.", "In our tests the cohesive energies of 22 transition metals missed by 0.4 eV per atom on average, and a compound carries its elements' errors in proportion.", "A label such as O1 counts that element's sites, in the structure's order.", "The formation energy is relative to bcc Li, bcc Mo, rhombohedral Sb and O₂ molecules.", "Our list of phases has no other structure of this formula, so none was compared.", "The gap in r²SCAN is typically 20 to 30% too narrow, by our tests."], "values": {"formation_energy_eV_per_atom": -2.021, "energy_above_hull_meV_per_atom": 6, "cohesive_energy_eV_per_atom": 5.2, "band_gap_eV": 2.09, "gap_is_direct": false, "least_direct_gap_eV": 2.11, "density_g_per_cm3": 5.09, "volume_Å3_per_atom": 12.21, "magnetic_order": "none", "formation_energy_with_spin_orbit_eV_per_atom": -2.017, "band_gap_with_spin_orbit_eV": 2.07, "least_direct_gap_with_spin_orbit_eV": 2.1, "dimensions_of_bonding": 3, "is_polar": false, "nearest_neighbours_Å": {"Mo–O": 1.73, "Sb–O": 2.02, "Li–O": 2.07}, "neighbours": {"Li": "6 O (2 at 2.07, 2 at 2.15 and 2 at 2.17 Å) [LiO₆ octahedron, angles 77 to 103°]", "Mo": "6 O (3 at 1.73 to 1.78 and 3 at 2.08 to 2.22 Å) [MoO₆ octahedron, uneven bonds, angles 77 to 103°]", "Sb": "4 O (2 at 2.02 and 2 at 2.21 Å) [SbO₄, all to one side, with angles of 75, 87, 93 and 154°]", "O1": "2 Sb at 2.02 and 2.21 Å and 1 Mo at 2.08 Å", "O2": "2 Mo at 1.77 and 2.22 Å (137° apart)", "O3": "2 Mo at 1.78 and 2.22 Å and 1 Li at 2.15 Å", "O4": "1 Mo at 1.73 Å and 2 Li at 2.07 and 2.17 Å"}, "shortest_distances_of_other_pairs_Å": {"Li–Mo": 3.11, "Sb–Sb": 3.35, "Mo–Sb": 3.69, "Mo–Mo": 3.71, "Li–Li": 3.72}, "lowest_mixture_of_other_formulas": [{"formula": "Mo10Sb2O31", "space_group": "Pma2", "share_of_atoms": 0.398, "formation_energy_eV_per_atom": -2.034, "structure_is_from": "the Materials Project"}, {"formula": "Li2MoO4", "space_group": "R-3", "share_of_atoms": 0.227, "formation_energy_eV_per_atom": -2.323, "structure_is_from": "the Materials Project"}, {"formula": "MoSb2O6", "space_group": "P-1", "share_of_atoms": 0.208, "formation_energy_eV_per_atom": -1.727, "structure_is_from": "the Materials Project"}, {"formula": "LiMoSbO6", "space_group": "Pbcn", "share_of_atoms": 0.167, "formation_energy_eV_per_atom": -1.979, "structure_is_by_analogy": true}], "energy_above_that_mixture_meV_per_atom": 6}, "structure": {"cell": {"a": 21.672, "b": 4.943, "c": 5.56, "beta": 100.37}, "sites": [["Li", "4c", 0.25, 0.25, 0], ["Mo", "8f", 0.1387, 0.2481, 0.2825], ["Sb", "4e", 0, 0.69, 0.25], ["O", "8f", 0.0526, 0.4097, 0.1175], ["O", "8f", 0.1048, 0.0454, 0.487], ["O", "8f", 0.1612, 0.4542, 0.9551], ["O", "8f", 0.2102, 0.0931, 0.2811]], "relaxed_in": "r²SCAN", "before_relaxation": {"source": "a calculated one from the Materials Project", "space_group": "C2/c", "cell": {"a": 22.101, "b": 5.022, "c": 5.634, "beta": 100.38}, "sites": [["Li", "4c", 0.25, 0.25, 0], ["Mo", "8f", 0.1377, 0.2483, 0.2823], ["Sb", "4e", 0, 0.6879, 0.25], ["O", "8f", 0.052, 0.4075, 0.1177], ["O", "8f", 0.1044, 0.0473, 0.4922], ["O", "8f", 0.1606, 0.4532, 0.9585], ["O", "8f", 0.2097, 0.0941, 0.287]]}}, "notes_on_the_results": {"notes": ["Through its 6 O, Li shares edges with 2 Mo, and corners with 4 Li (Li–O–Li 123°) and 4 Mo. Through its 6 O, Mo shares an edge with 1 Li, and corners with 2 Li, 4 Mo (Mo–O–Mo 137 to 138°) and 2 Sb. Through its 4 O, Sb shares edges with 2 Sb, and corners with 4 Mo.", "The relaxed crystal is itself among the listed phases, one from the Materials Project, and the Materials Project or the COD lists a sample in its space group.", "No moments survive from a start with parallel spins.", "The band gap is indirect, from Γ to a point near k = (0.33, 0.27, 0). The least direct gap lies at a point near k = (0, 0.21, 0). Here k is in the reciprocal axes of the conventional cell."]}, "run_times": {"relaxation_and_ground_state": ["r²SCAN single point, 2 runs (24 atoms): 10 s (25 k-points) and 17 s (36 k-points, spin-polarised) on 4 vCPUs (AMD EPYC).", "r²SCAN single point (24 atoms, 144 k-points): 10 s on 16 vCPUs (AMD EPYC).", "r²SCAN relaxation (24 atoms, 36 k-points, 6 steps): 13 s on 16 vCPUs (AMD EPYC).", "r²SCAN single point with band energies, 2 runs (24 atoms, 36 k-points): 12 s (bands at 29 k-points) and 14 s (bands at 78 k-points) on 16 vCPUs (AMD EPYC).", "r²SCAN single point with band energies (24 atoms, 36 k-points, bands at 15 k-points): 15 s on 4 vCPUs (AMD EPYC).", "r²SCAN+SOC single point with band energies (24 atoms, 25 k-points, bands at 13 k-points): 19 s on 16 vCPUs (AMD EPYC).", "Together these used 21 vCPU-minutes."]}}